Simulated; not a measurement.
{"formula": "ScPt2In", "space_group": "Fm-3m", "property": "shifts of the vibrations at Γ with pressure", "method": {"name": "harmonic modes at Γ, from force constants by perturbation theory in r²SCAN, in cells with 2% less and more volume, with the shape and atoms relaxed", "program": "The DFT code, with our own scripts for the modes and their slopes", "known_error": "In our only test on a metal, Sb, the slope was nearly twice the measured one, while in 14 insulators without moments, half of 62 measured slopes, all under 10 cm⁻¹ per GPa, were met within 0.4."}, "notes": ["A Grüneisen parameter is −d ln ν/d ln V, and a slope is that times the frequency over the bulk modulus, both at zero pressure and 0 K.", "In our tests, two codes' Grüneisen parameters differed by up to 0.15 for lines above 170 cm⁻¹, and mostly by up to 0.4 for those from 90 to 150, and none under 90 was compared. For a line near 90 cm⁻¹ that pressure softens fast, they were −5.9 and −4.4.", "In our tests on 20 non-magnetic metals in r²SCAN, 1.5 times the k-points along each axis changed the highest line's Grüneisen parameter by 3% or less in 18, and by 10 and 14% in the other two.", "The k-points can move a metal's low modes far: in our tests a denser mesh raised one by half in one metal, and made a large imaginary one real in another.", "Wavevectors q are in the reciprocal axes of the conventional cell.", "The values leave out spin–orbit coupling.", "The remaining notes are on the crystal's structure and ground state.", "A real form can lie above another if it is made at high pressure or temperature. DFT can also misrank two forms, as r²SCAN puts rutile above anatase, and hcp Co above bcc."], "caution": "Some of these results are doubtful; see the notes after them.", "values": {"highest_mode_slope_cm-1_per_GPa": 3.0, "highest_mode_gruneisen_parameter": 2.14, "least_gruneisen_parameter_of_modes_from_50_cm-1": 2.14, "modes": [{"frequency_cm-1": 60, "symmetry": "T2g", "allowed_in": "Raman", "gruneisen_parameter": 5.8, "slope_cm-1_per_GPa": 2.2, "kinetic_energy_and_motion": "Pt 100%"}, {"frequency_cm-1": 141, "symmetry": "T1u", "allowed_in": "infrared", "gruneisen_parameter": 2.8, "slope_cm-1_per_GPa": 2.5, "kinetic_energy_and_motion": "In 71%, Pt 26%"}, {"frequency_cm-1": 218, "symmetry": "T1u", "allowed_in": "infrared", "gruneisen_parameter": 2.14, "slope_cm-1_per_GPa": 3.0, "kinetic_energy_and_motion": "Sc 89%"}], "bulk_modulus_GPa": 157}, "structure": {"cell": {"a": 6.547}, "sites": [["Sc", "4a", 0, 0, 0], ["Pt", "8c", 0.25, 0.25, 0.25], ["In", "4b", 0.5, 0.5, 0.5]], "relaxed_in": "r²SCAN", "starting_structure": "a calculated one from the Materials Project"}, "ground_state": {"method": "r²SCAN", "program": "dft", "energy_above_hull_meV_per_atom": 12, "magnetic_order": "none"}, "notes_on_the_results": {"notes": ["If it's really a metal, free electrons largely hide the infrared lines.", "Its harmonic spectrum, by frozen waves, has a mode of 38i cm⁻¹ at q = (1/2, 1/2, 0), so the crystal may distort at 0 K, and all of this is for the undistorted structure.", "The remaining notes are on the crystal's structure and ground state.", "The crystal lies 12 meV per atom above another structure of this formula, one from our own calculations in space group Pmma."]}, "run_times": {"this_property": ["r²SCAN relaxation in a fixed cell, 3 runs (4 atoms, 14×14×14 k-mesh, 1 step): 11 to 12 s each on 4 vCPUs (AMD EPYC), summing to 34 s.", "r²SCAN DFPT Γ-point phonons with their ground state, 3 runs (4 atoms, 14×14×14 k-mesh): 1.7 to 2.2 min each on 16 vCPUs (AMD EPYC), summing to 6.0 min.", "Together these used 98 vCPU-minutes."]}}